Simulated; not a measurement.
{"formula": "Ba2CuAu3", "space_group": "Fmmm", "property": "orbital make-up of the electronic states", "method": {"name": "r²SCAN, with Löwdin's projections of the states", "program": "our DFT code", "known_error": "In our tests on 61 crystals, our DFT code and VASP agreed within 0.05 eV on a centre and 1 point on a share nine times in ten, but another choice of orbitals often changes a share by 10 to 60% of itself, and typically moves a centre by 0.1 eV, or by 0.3 for an early metal's d and 0.7 for a metal's p."}, "notes": ["Our DFT code projects the states on free atoms' orbitals, made orthogonal by Löwdin's method, and our own script averages over energy, so counts and shares are approximate.", "A shell's centre is the mean energy of the middle 80% of its filled states, over all its element's atoms, and its marks are the means around their 10% and 90% points. Its count includes its share of the bonds, so a formally empty shell has one too.", "Energies are from the Fermi level, and states are counted down to −12 eV, or −17 for Ba 5p. A shell may have gaps between its marks, so its centre is a mean and needn't be a level. Weight in a distant band can pull a mark far out, and the centre too.", "Densities of states are of both spins, and are converged to about 5%, except beside narrow peaks and in dips. Those at the Fermi level are averaged over about 0.1 eV, so beside a steep edge they take in its tail.", "The empty d shell of Ba is projected on for the shares, and not for the counts.", "The d shell of Ba is wide enough to take in part of the neighbours' states, so its weight at the Fermi level can be too high.", "These states are calculated without spin–orbit coupling, which would split Au 5d and Ba 5p."], "caution": "Some of these results are doubtful; see the notes after them.", "values": {"filled_shells": {"Ba 5p": {"electrons_per_atom": 6.0, "centre_eV": -14.05, "lower_mark_eV": -14.2, "upper_mark_eV": -13.8}, "Cu 3d": {"electrons_per_atom": 9.9, "centre_eV": -2.58, "lower_mark_eV": -3.9, "upper_mark_eV": -2.2}, "Au 5d": {"electrons_per_atom": 9.8, "centre_eV": -4.64, "lower_mark_eV": -5.6, "upper_mark_eV": -3.5}}, "states_at_the_fermi_level_per_eV_per_atom": 0.32, "mean_states_per_eV_per_atom_in_ranges_from_the_fermi_level": {"−1.5 to 0 eV": 0.25, "−0.3 to 0 eV": 0.27, "0 to 0.3 eV": 0.51, "0 to 1.5 eV": 0.7}, "shares_at_the_fermi_level_percent": {"Ba 5d": 43, "Au 5d": 6, "Cu 3d": 3, "the rest": 49}, "states_at_the_fermi_level_per_eV_per_atom_of_its_element": {"Ba 5d": 0.41, "Cu 3d": 0.054, "Au 5d": 0.036}}, "structure": {"cell": {"a": 8.605, "b": 9.407, "c": 16.31}, "sites": [["Ba", "8f", 0.25, 0.25, 0.25], ["Ba", "8g", 0.2456, 0, 0], ["Cu", "8i", 0, 0, 0.3333], ["Au", "8i", 0, 0, 0.1747], ["Au", "16m", 0, 0.2364, 0.413]], "relaxed_in": "r²SCAN", "starting_structure": "a calculated one from the Alexandria database"}, "ground_state": {"method": "r²SCAN", "program": "our DFT code", "energy_above_hull_meV_per_atom": 16, "magnetic_order": "none"}, "repeats": [{"of": "the analysis of the shells", "report": ["Our own script projected VASP's r²SCAN states of our DFT code's structure on free atoms' orbitals, made orthogonal by Löwdin's method, so counts and shares are approximate.", "Filled states per atom, of the shells that this analysis covers, with their centre, and in brackets their mean energies around the 10% and the 90% mark: Ba 5p, 6.0 electrons at −14.05 eV (−14.23 to −13.85); Cu 3d, 9.9 electrons at −2.59 eV (−3.87 to −2.16); Au 5d, 9.8 electrons at −4.66 eV (−5.57 to −3.49).", "Energies are from the Fermi level, and states are counted down to −12 eV, or −17 for Ba 5p. A shell may have gaps between its marks, and a little weight in a distant band can pull either one far out."]}, {"of": "the analysis of the Fermi level", "report": ["Our own script projected VASP's r²SCAN states of our DFT code's structure on free atoms' orbitals, made orthogonal by Löwdin's method, so counts and shares are approximate.", "States at the Fermi level, per eV and per atom of each element: Ba 5d 0.441, Cu 3d 0.057 and Au 5d 0.038. So the states there are 42% Ba 5d, 3% Cu 3d, 6% Au 5d and 49% in other orbitals. The d shell of Ba is wide enough to take in part of its neighbours' states, so its share can be too high.", "All the states, of both spins, per eV and atom: 0.347 at the Fermi level. Below it they average 0.271 over 0.3 eV and 0.250 over 1.5 eV, and above it 0.492 and 0.698.", "Within 1.5 eV of the Fermi level, and averaged over about 0.1 eV, that density is highest (1.10) at +1.35 eV. It is lowest (0.19) at −0.40 eV."]}], "notes_on_the_results": {"notes": ["Within 1.5 eV of the Fermi level the density of states, per eV and atom and averaged over about 0.1 eV, is highest (1.08) at +1.40 eV. Within 1.5 eV of the Fermi level it is lowest (0.18) at −0.45 eV.", "The rest of the states lies in shells that aren't named, such as most elements' outer s, or in no orbital, as between the atoms. At the Fermi level it is so large that the named shells are a poor description. Most metals' empty p shells aren't projected on, so their neighbours' counts and shares take in part of that weight."]}, "run_times": {"this_property": ["Our DFT code, r²SCAN single point with density of states, 2 runs (12 atoms, 6×6×6 k-mesh, 11×11×11 k-mesh for the density of states): 60 to 73 s each on 16 vCPUs (AMD EPYC).", "Of these, the runs added for the analysis of the shells (methods run: r²SCAN) used 19 vCPU-minutes.", "Of these, the runs added for the analysis of the Fermi level (methods run: r²SCAN) used 16 vCPU-minutes.", "A calculation may also rest on runs that weren't added for it."]}}